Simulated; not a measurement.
{"formula": "Cs3K(NO3)2", "space_group": "P-3m1", "property": "altermagnetism and spin splitting", "method": {"name": "r²SCAN", "program": "our DFT code", "known_error": "Its classing of a given order agreed with a second analysis for all 137 antiferromagnets in our tests, so it is as sure as the calculated order and structure."}, "notes": ["The remaining notes are on the crystal's structure and ground state.", "r²SCAN can choose the wrong magnetic order, or give one to a crystal that really has none."], "caution": "The crystal's structure or ground state is in some doubt; see the notes after the results.", "values": {"is_altermagnet": false, "largest_spin_moment_within_a_sphere_μB": 0.27}, "structure": {"cell": {"a": 6.132, "c": 7.492}, "sites": [["Cs", "1a", 0, 0, 0], ["Cs", "2d", "1/3", "2/3", 0.318], ["K", "1b", 0, 0, 0.5], ["N", "2d", "1/3", "2/3", 0.7501], ["O", "6i", 0.2104, 0.7896, 0.7124]], "relaxed_in": "r²SCAN", "starting_structure": "a calculated one from the Alexandria database"}, "ground_state": {"method": "r²SCAN", "program": "our DFT code", "energy_above_hull_meV_per_atom": 29, "magnetic_order": "antiferromagnetic"}, "repeats": [{"of": "an analysis of altermagnetism", "report": ["VASP calculated it again in r²SCAN, from its magnetic order and with no atom moved. The largest moment in an atom's sphere is 0.27 μB, where it was 0.27.", "Spin symmetry: it isn't an altermagnet, since a translation takes one spin's atoms to the other's, which makes the two spins' bands the same at every k-point. None of the orders that the ground state searched is one.", "VASP made no search of its own for magnetic orders."], "run_times": {"this_calculation": ["VASP, r²SCAN single point (24 atoms, 9 k-points, spin-polarised, light settings): 8.4 min on 4 vCPUs (AMD EPYC).", "VASP, r²SCAN single point (24 atoms, 50 k-points, spin-polarised): 7.3 min on 16 vCPUs (AMD EPYC).", "Together these used 2.5 vCPU-hours."]}}], "notes_on_the_results": {"notes": ["In the calculated order, spins are opposed in half of the N–N pairs at 5.15 Å and in none at 6.13 Å. The real crystal's pattern can be another.", "It isn't an altermagnet, since a translation takes one spin's atoms to the other's, which makes the two spins' bands the same at every k-point. None of the orders that were searched is one.", "The remaining notes are on the crystal's structure and ground state.", "Where a spin is spread over several atoms, as here, the gap in r²SCAN was typically about half of HSE06's in our tests."]}}